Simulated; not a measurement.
{"series": "In on Ba's site in different crystals", "what_changes": "the host, in order of its band gap", "about": "These values are gathered from the members' own records, and the series may have further members that aren't given here. A pair of members is compared in the methods that have both. The methods disagree on it if two put it in opposite orders, each by more than any stated margin, and it's otherwise too close to tell if one is within that margin. Signs are counted likewise. A percentage is null where the mean size is within the margin. Agreement between methods doesn't show that they're right.", "quantities": [{"quantity": "the donor level, at which it stops being positive, in eV below the conduction-band bottom", "methods_and_checks": ["Each member is one guest atom in a supercell at one k-point, corrected for the cell's size, and usually by a larger cell in r²SCAN, which in narrow gaps has four. With VASP its structures were searched for in PBEsol and relaxed in r²SCAN, with rVV10 where that is named. The hybrids HSE06 and DD-RSH-CAM, in our DFT code, start mainly from those and from each other's, and r²SCAN's levels are set against HSE06's band edges, so the three aren't independent. Spin–orbit coupling is left out. Where an element has several sites, members may be on different ones. A value that isn't settled is left out, and the members' own records have further doubts. On 104 measured levels r²SCAN was 14% of the gap off on average, which passed our mark. It missed on 3d metals on a site and in Ge. On 105 measured levels HSE06 was 13% of the gap off on average, which passed our mark. It missed on 3d metals on a site, on interstitials and in Ge. On 98 measured levels DD-RSH-CAM was 16% of the gap off on average, which passed our mark. It missed on 3d metals on a site, on interstitials, in Ge, on single acceptors, on interstitial hydrogen and on 3d metals. The tests of the method as it's run here weren't blind: the calculation, and our rules for which values count, were refined after results on those cases had been seen, though nothing was fitted to them. In earlier blind tests against measurement, all three passed our mark on hydrogen and missed it on single donors, and r²SCAN passed it on 3d metals and missed it on single acceptors. A level in the gap is never negative, so the tally of signs says nothing here."], "members": [{"member": "BaTiO3 (P4mm)", "note": "The host is probably unstable at 0 K.", "r²SCAN": 0.87, "HSE06": 0.85, "DD-RSH-CAM": 1.27}, {"member": "BaTiO3 (R3m)", "r²SCAN": 1.35, "HSE06": 1.41, "DD-RSH-CAM": 1.86}], "agreement": {"margin": 0.05, "all methods": {"on_each_member's_sign": {"agree": 2, "disagree": 0}, "on_each_pair's_order": {"agree": 1, "disagree": 0}}, "HSE06 against r²SCAN": {"on_each_member's_sign": {"agree": 2, "disagree": 0}, "on_each_pair's_order": {"agree": 1, "disagree": 0}, "mean_difference": 0.02, "mean_absolute_difference_as_percent_of_the_mean_size": 3.6, "mean_absolute_difference_in_changes_between_members_as_percent_of_their_mean_size": 16.7}, "DD-RSH-CAM against r²SCAN": {"on_each_member's_sign": {"agree": 2, "disagree": 0}, "on_each_pair's_order": {"agree": 1, "disagree": 0}, "mean_difference": 0.455, "mean_absolute_difference_as_percent_of_the_mean_size": 41.0, "mean_absolute_difference_in_changes_between_members_as_percent_of_their_mean_size": 22.9}}}, {"quantity": "the acceptor level, at which it turns negative, in eV above the valence-band top", "methods_and_checks": ["Each member is one guest atom in a supercell at one k-point, corrected for the cell's size, and usually by a larger cell in r²SCAN, which in narrow gaps has four. With VASP its structures were searched for in PBEsol and relaxed in r²SCAN, with rVV10 where that is named. The hybrids HSE06 and DD-RSH-CAM, in our DFT code, start mainly from those and from each other's, and r²SCAN's levels are set against HSE06's band edges, so the three aren't independent. Spin–orbit coupling is left out. Where an element has several sites, members may be on different ones. A value that isn't settled is left out, and the members' own records have further doubts. On 104 measured levels r²SCAN was 14% of the gap off on average, which passed our mark. It missed on 3d metals on a site and in Ge. On 105 measured levels HSE06 was 13% of the gap off on average, which passed our mark. It missed on 3d metals on a site, on interstitials and in Ge. On 98 measured levels DD-RSH-CAM was 16% of the gap off on average, which passed our mark. It missed on 3d metals on a site, on interstitials, in Ge, on single acceptors, on interstitial hydrogen and on 3d metals. The tests of the method as it's run here weren't blind: the calculation, and our rules for which values count, were refined after results on those cases had been seen, though nothing was fitted to them. In earlier blind tests against measurement, all three passed our mark on hydrogen and missed it on single donors, and r²SCAN passed it on 3d metals and missed it on single acceptors. A level in the gap is never negative, so the tally of signs says nothing here."], "members": [{"member": "BaTiO3 (P4mm)", "note": "The host is probably unstable at 0 K.", "r²SCAN": 2.76, "HSE06": 2.73, "DD-RSH-CAM": 3.35}, {"member": "BaTiO3 (R3m)", "r²SCAN": 2.85, "HSE06": 2.84, "DD-RSH-CAM": 3.48}], "agreement": {"margin": 0.05, "all methods": {"on_each_member's_sign": {"agree": 2, "disagree": 0}, "on_each_pair's_order": {"agree": 1, "disagree": 0}}, "HSE06 against r²SCAN": {"on_each_member's_sign": {"agree": 2, "disagree": 0}, "on_each_pair's_order": {"agree": 1, "disagree": 0}, "mean_difference": -0.02, "mean_absolute_difference_as_percent_of_the_mean_size": 0.7, "mean_absolute_difference_in_changes_between_members_as_percent_of_their_mean_size": 22.2}, "DD-RSH-CAM against r²SCAN": {"on_each_member's_sign": {"agree": 2, "disagree": 0}, "on_each_pair's_order": {"agree": 1, "disagree": 0}, "mean_difference": 0.61, "mean_absolute_difference_as_percent_of_the_mean_size": 21.7, "mean_absolute_difference_in_changes_between_members_as_percent_of_their_mean_size": 44.4}}}, {"quantity": "formation energy from the elements at 0 K, with the Fermi level in mid-gap, in eV", "methods_and_checks": ["The guest comes from its element at 0 K, and any atom that it replaces returns to its own, so no compound limits their chemical potentials. The Fermi level is in the middle of HSE06's gap, and each method has its own lowest charge there. The elements have r²SCAN's structures and magnetic orders in each method, but for weak moments and moves worth under 0.05 eV, and any change that r²SCAN found in a larger supercell is added in each. Unless it's noted otherwise, the r²SCAN and rev-vdW-DF2 values are VASP's, shifted by our DFT code's difference from it on single points in r²SCAN. The HSE06 value comes from the same code and supercells as its levels, with no dispersion forces. The rev-vdW-DF2 value comes from single points in VASP on r²SCAN's structures and spins, at each charge within 0.5 eV of the lowest in r²SCAN. HSE06's and rev-vdW-DF2's formation energies haven't been checked against measurements."], "members": [{"member": "BaTiO3 (P4mm)", "note": "The host is probably unstable at 0 K.", "r²SCAN": 4.54, "HSE06": 4.49, "rev-vdW-DF2": 4.85}, {"member": "BaTiO3 (R3m)", "r²SCAN": 4.88, "HSE06": 4.92, "rev-vdW-DF2": 5.13}], "agreement": {"margin": 0.1, "all methods": {"on_each_member's_sign": {"agree": 2, "disagree": 0}, "on_each_pair's_order": {"agree": 1, "disagree": 0}}, "HSE06 against r²SCAN": {"on_each_member's_sign": {"agree": 2, "disagree": 0}, "on_each_pair's_order": {"agree": 1, "disagree": 0}, "mean_difference": -0.005, "mean_absolute_difference_as_percent_of_the_mean_size": 1.0, "mean_absolute_difference_in_changes_between_members_as_percent_of_their_mean_size": 26.5}, "rev-vdW-DF2 against r²SCAN": {"on_each_member's_sign": {"agree": 2, "disagree": 0}, "on_each_pair's_order": {"agree": 1, "disagree": 0}, "mean_difference": 0.28, "mean_absolute_difference_as_percent_of_the_mean_size": 5.9, "mean_absolute_difference_in_changes_between_members_as_percent_of_their_mean_size": 17.6}}}]}